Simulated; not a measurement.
{"formula": "La4SiN2", "space_group": "Cmcm", "property": "plasma frequency and Fermi velocity", "method": {"name": "r²SCAN", "program": "The DFT code and BoltzTraP2 26.3.1", "known_error": "In our tests on 28 metals, its plasma frequencies missed the measured ones by 13% in the median and were mostly too high, most of all in the magnets Fe and FeSn, at 1.7 and 2.6 times the measured."}, "notes": ["BoltzTraP2 interpolated the bands from 795 irreducible k-points. The sums over the Fermi surface are at 300 K, without spin–orbit coupling. The plasma frequency is Drude's, unscreened. All electrons are taken to have one mean free path λ, which isn't calculated. Correlations that make electrons heavier are left out."], "values": {"plasma_frequency_eV": 2.37, "rms_fermi_velocity_1e5_m_per_s": 3.09, "resistivity_times_mean_free_path_1e-16_ohm_m2": 28.6, "lowest_plasma_frequency_eV": 1.68, "highest_plasma_frequency_eV": 3.24, "resistivity_times_mean_free_path_along_best_axis_1e-16_ohm_m2": 16.5, "resistivity_times_mean_free_path_along_worst_axis_1e-16_ohm_m2": 52.0}, "structure": {"cell": {"a": 4.035, "b": 12.554, "c": 12.75}, "sites": [["La", "4a", 0, 0, 0], ["La", "4c", 0, 0.4236, 0.25], ["La", "8f", 0, 0.2696, 0.6105], ["Si", "4c", 0, 0.0953, 0.25], ["N", "8f", 0, 0.3586, 0.0536]], "relaxed_in": "r²SCAN", "starting_structure": "a calculated one from the Alexandria database"}, "ground_state": {"method": "r²SCAN", "program": "dft", "energy_above_hull_meV_per_atom": 58, "magnetic_order": "none"}, "notes_on_the_results": {"notes": ["The plasma frequency is 3.24 eV along b, 1.87 along a and 1.68 along c, with a root mean square of 2.37. On their own k-mesh, these sums have 0.52 states per eV and atom at the Fermi level.", "The resistivity times λ is 16.5 × 10⁻¹⁶ Ω m² along b, 40.4 along a and 52.0 along c, with a harmonic mean of 28.6."]}, "run_times": {"this_property": ["r²SCAN single point with band energies, 7 runs (14 atoms, 180 k-points): from 8 s (bands at 54 k-points) to 1.8 min (bands at 320 k-points) on 16 vCPUs, summing to 4.6 min.", "BoltzTraP2, band interpolation and Boltzmann transport, 4 runs (14 atoms): from 3 s (7 bands, 54 irreducible k-points) to 5 s (8 bands, 795 irreducible k-points) on 4 vCPUs (AMD EPYC), summing to 14 s.", "Together these used 74 vCPU-minutes."]}}